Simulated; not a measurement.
{"formula": "Rh3Te4", "space_group": "C2/m", "property": "phonon spectrum", "method": {"name": "harmonic phonons by finite displacements in r²SCAN", "program": "The DFT code for the forces and phonopy 4.13 for the interpolation, with our own scripts for the force constants and sums", "known_error": "In our tests on crystals that r²SCAN makes metals without moments, the entropy at 298 K was typically 2% from the measured one and at worst 13% too low (13 crystals), the highest optical frequency at Γ, without any longitudinal shift, typically 4% and at worst 14% (14), and the zone's boundary wasn't tested."}, "notes": ["The force constants are from frozen waves at 14 distinct wavevectors, on a superlattice that is at least 13 Å across.", "The electrons are smeared by 0.15 eV, which weakens any anomaly that comes from the Fermi surface.", "The sums over the modes are given whether or not the crystal survives to each temperature, and leave out anharmonicity, thermal expansion and the electrons' part.", "The k-points can move a metal's low modes far: in our tests a denser mesh raised one by half in one metal, and made a large imaginary one real in another.", "An instability that the Fermi surface causes between the calculated wavevectors could be missed, as could a weak one to a uniform strain.", "The Debye temperature is that of a Debye spectrum with the same mean frequency, and can lie far from the usual one, which rests on the sound waves.", "The dispersion's lines are in the reciprocal axes of the conventional cell, and run from Γ up to the wave that doubles the primitive cell. A point with * is interpolated, which is least sure for the lowest branches, and can make a real mode imaginary.", "Wavevectors q are in the reciprocal axes of the conventional cell.", "The values leave out spin–orbit coupling."], "structure": {"cell": {"a": 13.037, "b": 3.973, "c": 6.873, "beta": 119.13}, "sites": [["Rh", "2a", 0, 0, 0], ["Rh", "4i", 0.2648, 0, 0.2817], ["Te", "4i", 0.1217, 0, 0.4532], ["Te", "4i", 0.3661, 0, 0.021]], "relaxed_in": "r²SCAN", "starting_structure": "a calculated one from the Materials Project"}, "values": {"has_imaginary_modes": false, "highest_frequency_cm-1": 193, "optical_frequencies_at_gamma_cm-1": [74, 77, 80, 90, 115, 117, 126, 128, 130, 152, 153, 155, 175, 179, 179, 185, 188, 193], "frequencies_at_zone_boundary_cm-1": {"q = (1, 0, 0)": [42, 55, 68, 72, 76, 85, 96, 98, 109, 114, 125, 131, 160, 162, 166, 175, 181, 183, 184, 189, 190], "q = (0, 0, 1/2)": [44, 47, 56, 62, 74, 78, 85, 104, 111, 119, 131, 132, 147, 153, 155, 170, 181, 183, 184, 192, 193], "q = (1, 0, 1/2)": [45, 48, 56, 62, 73, 78, 80, 90, 124, 126, 133, 136, 151, 154, 157, 172, 178, 179, 183, 189, 192], "q = (1/2, 1/2, 0)": [65, 69, 78, 88, 100, 110, 112, 119, 125, 127, 133, 138, 149, 157, 165, 166, 175, 180, 181, 186, 189], "q = (1/2, 1/2, 1/2)": [70, 70, 85, 86, 89, 100, 109, 110, 126, 127, 131, 142, 155, 166, 169, 172, 173, 183, 184, 184, 187]}, "dispersion_cm-1": {"(ζ, 0, 0)": {"ζ = 0": [0, 0, 0, 74, 77, 80, 90, 115, 117, 126, 128, 130, 152, 153, 155, 175, 179, 179, 185, 188, 193], "ζ = 1/4*": [15, 18, 25, 73, 78, 81, 89, 112, 116, 127, 128, 129, 152, 155, 157, 174, 178, 180, 184, 187, 192], "ζ = 1/2": [29, 35, 49, 71, 81, 81, 88, 105, 111, 125, 127, 129, 154, 158, 161, 173, 179, 181, 184, 188, 191], "ζ = 3/4*": [38, 49, 67, 69, 76, 84, 93, 100, 109, 119, 125, 130, 158, 161, 165, 173, 180, 182, 184, 188, 190], "ζ = 1": [42, 55, 68, 72, 76, 85, 96, 98, 109, 114, 125, 131, 160, 162, 166, 175, 181, 183, 184, 189, 190]}, "(0, ζ, 0)": {"ζ = 0": [0, 0, 0, 74, 77, 80, 90, 115, 117, 126, 128, 130, 152, 153, 155, 175, 179, 179, 185, 188, 193], "ζ = 1/4*": [40, 47, 77, 84, 92, 102, 104, 111, 118, 122, 128, 140, 143, 163, 164, 169, 176, 177, 184, 186, 188], "ζ = 1/2": [65, 73, 74, 90, 97, 108, 112, 121, 126, 127, 132, 141, 146, 159, 162, 169, 172, 181, 181, 186, 188], "ζ = 3/4*": [54, 60, 64, 76, 88, 89, 97, 106, 112, 120, 123, 147, 148, 157, 163, 173, 178, 182, 184, 186, 188], "ζ = 1": [42, 55, 68, 72, 76, 85, 96, 98, 109, 114, 125, 131, 160, 162, 166, 175, 181, 183, 184, 189, 190]}, "(0, 0, ζ)": {"ζ = 0": [0, 0, 0, 74, 77, 80, 90, 115, 117, 126, 128, 130, 152, 153, 155, 175, 179, 179, 185, 188, 193], "ζ = 1/8*": [13, 15, 28, 73, 76, 80, 89, 112, 116, 126, 129, 130, 152, 153, 157, 170, 180, 182, 184, 188, 192], "ζ = 1/4*": [27, 28, 52, 68, 75, 75, 90, 103, 115, 125, 130, 130, 152, 154, 158, 166, 181, 183, 185, 189, 191], "ζ = 3/8*": [39, 40, 62, 64, 74, 74, 88, 100, 112, 122, 131, 132, 150, 154, 155, 168, 181, 184, 184, 191, 192], "ζ = 1/2": [44, 47, 56, 62, 74, 78, 85, 104, 111, 119, 131, 132, 147, 153, 155, 170, 181, 183, 184, 192, 193]}}, "density_of_states": {"bin_width_cm-1": 10, "percent_of_modes": [0, 0, 0, 1, 2, 3, 5, 7, 6, 6, 6, 6, 8, 5, 5, 6, 8, 6, 18, 1]}, "mean_frequency_cm-1": 129, "mean_frequency_by_element_cm-1": {"Rh": 133, "Te": 126}, "debye_temperature_of_the_mean_frequency_K": 247, "widest_gap_cm-1": 0, "zero_point_energy_meV_per_atom": 24.0, "vibrational_free_energy_meV_per_atom": {"50 K": 23, "100 K": 18, "200 K": -6, "298 K": -41, "600 K": -194, "1000 K": -455}, "vibrational_entropy_J_per_K_mol_atoms": {"50 K": 5.0, "100 K": 15.0, "200 K": 29.7, "298 K": 39.2, "600 K": 56.3, "1000 K": 69.0}, "isochoric_heat_capacity_J_per_K_mol_atoms": {"50 K": 9.8, "100 K": 18.6, "200 K": 23.1, "298 K": 24.1, "600 K": 24.7, "1000 K": 24.9}, "isochoric_specific_heat_at_298_K_J_per_g_K": 0.206, "mean_on_site_force_constant_N_per_m": {"Rh": 120, "Te": 133}, "rms_displacement_along_one_axis_at_298_K_Å": {"Rh": 0.089, "Te": 0.084}, "rms_displacement_along_one_axis_at_0_K_Å": {"Rh": 0.039, "Te": 0.036}, "rms_displacement_by_axis_at_298_K_Å": {"Rh": {"a": 0.087, "b": 0.092, "c": 0.086}, "Te": {"a": 0.088, "b": 0.083, "c": 0.079}}}, "ground_state": {"method": "r²SCAN", "program": "dft", "energy_above_hull_meV_per_atom": 0, "magnetic_order": "none"}, "notes_on_the_results": {"notes": ["The zone's boundary is listed only where a wave doubles the cell. The softest mode there has 53% of its kinetic energy on Te and 47% on Rh, and moves the atoms mostly along b. Rh moves furthest.", "The spectrum has no gap wider than 6 cm⁻¹."]}, "run_times": {"this_property": ["r²SCAN single point, 135 runs: from 16 s (7 atoms, 768 k-points) to 6.7 min (28 atoms, 192 k-points) on 16 vCPUs, summing to 4.8 h.", "phonopy, phonon spectrum and thermal properties from given force constants (7 atoms): 2 s on 4 vCPUs (Intel Xeon).", "phonopy, phonon density of states from given force constants (7 atoms): 1 s on 4 vCPUs (Intel Xeon).", "phonopy, phonon dispersion from given force constants (7 atoms): 1 s on 4 vCPUs (Intel Xeon).", "Together these used 77 vCPU-hours."]}}